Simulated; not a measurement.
{"material": "amorphous SiO₂/largely crystalline HfO₂ with an oxide layer of 75% Ba and 25% W", "family": "dipole layers between amorphous silica and largely crystalline hafnia", "design": {"dopant": "W", "codopant": "Ba", "share": 75}, "added_cations_1e14_per_cm2": {"Ba": 5.44, "W": 1.81}, "method": "Learned potentials made this structure. NEP89 quenched the two films, and PET-MAD relaxed them, and then, with every mass set to 25 u, melted the middle of the stack at 5000 K, held it at 3200 K for 4.5 ps, cooled it to 1400 K in 9 ps and then to 100 K, and relaxed it. r²SCAN at 500 eV (PAW, Γ point, dipole correction) then relaxed it for up to 12 steps, towards 0.12 eV/Å. Atoms tagged 0 stayed where the potentials put them, and those tagged 2 moved as one body. The undoped stacks' and crystalline oxides' values were calculated beforehand in the DFT code, with the same PAW files. A threshold shift is the vacuum step of a blank, which is the same stack with a layer of HfO₂, less this stack's.", "check_against_measurements": "This method missed its check: for six elements, differences between mean shifts were 0.32 V off, where 0.25 was allowed and predicting no change gives 0.44. That supports a large change's direction, and not its size. The other quantities are unchecked. No measured shift was compared for Ba. No measured shift was compared for W.", "limits": "There is no silicon channel, gate metal or fixed charge, and the layer was put at the interface by hand. The potentials have no explicit long-range electrostatics. PET-MAD's energies favour large dipoles more than r²SCAN's do, so it probably exaggerates differences between layers. The slab's free faces can set its gap. The melt's height is fixed by an assumed volume for each oxide, which the added thickness mostly repeats.", "note": "This is one small glass. Its step scatters from glass to glass by 0.6 to 1.2 V, depending on the layer, so only the mean of many is a prediction. A state's shares are as the DFT code divides it among the atoms, and another division would give other shares.", "zero_of_the_shifts": "The blank only adds HfO₂ to HfO₂, which should shift nothing, yet its vacuum step lies 0.26 ± 0.05 V from that of the stack with no layer, for an unknown cause. So the zero of these shifts is unsure by about that much, and those from the blank were mostly more negative than the measured ones.", "threshold_shift_of_all_cells_V": {"mean": -1.109, "standard_error": 0.077, "cells": 126, "mean_from_the_stack_with_no_layer": -0.844}, "r2SCAN": {"vacuum_step_hafnia_less_silica_eV": 0.798, "slab_gap_eV": 3.293, "highest_filled_state_shares": {"O": 0.95, "Si": 0.0, "Hf": 0.05, "Ba": 0.0, "W": 0.0}, "lowest_empty_state_shares": {"O": 0.68, "Si": 0.28, "Hf": 0.0, "Ba": 0.03, "W": 0.01}, "threshold_shift_V": -2.5, "largest_force_left_eV_per_angstrom": 5.093, "dopants": {"Ba": {"effective_coordination_number": 5.71, "oxygen_bond_angstrom": 2.694, "share_of_its_oxygens_on_Si": 0.43, "share_of_its_oxygens_on_Hf": 0.39}, "W": {"effective_coordination_number": 4.49, "oxygen_bond_angstrom": 1.835, "share_of_its_oxygens_on_Si": 0.2, "share_of_its_oxygens_on_Hf": 0.3}}, "Si_O_Si_bridges": 44, "oxygens_on_one_Si": 9, "O_O_bonds": 0}, "structure_from_the_learned_potentials": {"cell_angstrom": [10.5, 10.5, 30.0], "elements": "O O O O O Si Si Si Si O Si Si O O O O O O O O Si Si O O Si Si O O O O Si O O Si Si O O Si O O Si Si Si Si O Si O O O O O O Si Si O O O Si O O O O O Si O O O O O Si O O Hf O Hf Hf Hf Hf O O O O O O O O O O O Hf O O O O O O O O O O O O O O Hf Hf Hf O O O O O Hf Hf Hf O O O O O Hf Hf Hf Hf Hf Hf O Hf O Hf Hf O O O O O Hf Hf O O Hf O O O Ba O Ba Ba O Ba Ba Ba O O W W O O O O O O O O", "tags": "01101001111001001110010101100011110000111111101110000111000000000011100122111121112121122122212112121221121221212121121212212222112211112122211211111111111111111111", "positions_angstrom": [[1.5, 6.109, 8.671], [1.848, 1.297, 9.796], [10.359, 7.695, 12.194], [9.453, 1.032, 5.344], [1.249, 4.412, 10.795], [4.208, 8.184, 6.349], [9.647, 2.476, 6.139], [9.424, 6.428, 11.674], [1.047, 8.554, 11.417], [3.917, 9.465, 10.638], [7.514, 4.145, 9.635], [3.072, 6.487, 8.538], [7.533, 4.379, 8.041], [9.682, 4.93, 12.256], [8.498, 3.562, 5.726], [2.8, 2.696, 7.663], [4.697, 3.65, 14.631], [7.258, 4.372, 14.914], [5.369, 7.519, 11.683], [9.347, 2.106, 7.702], [7.524, 4.675, 6.454], [10.328, 3.854, 11.072], [7.769, 8.031, 7.783], [2.583, 6.058, 15.999], [6.704, 9.218, 7.813], [0.243, 7.034, 9.008], [7.908, 6.901, 12.104], [3.265, 4.152, 5.579], [8.193, 6.123, 6.07], [9.105, 8.671, 5.543], [6.067, 4.0, 13.902], [7.224, 0.852, 18.732], [9.561, 0.56, 9.813], [5.737, 2.414, 11.373], [9.963, 10.041, 5.856], [0.976, 9.902, 5.336], [5.645, 8.907, 6.628], [2.952, 1.328, 8.528], [4.236, 2.844, 11.364], [5.767, 5.328, 12.886], [6.423, 6.235, 11.749], [3.889, 7.916, 11.092], [0.489, 0.977, 10.63], [8.036, 0.447, 17.361], [9.6, 6.489, 10.045], [2.338, 2.895, 6.107], [5.879, 0.715, 11.122], [3.659, 6.734, 10.025], [6.79, 5.437, 10.38], [3.351, 7.867, 7.702], [0.69, 3.065, 5.975], [9.98, 10.101, 7.478], [4.397, 5.188, 6.217], [5.078, 10.373, 9.984], [6.076, 9.256, 9.327], [6.551, 2.873, 12.736], [5.934, 4.643, 6.014], [2.359, 10.478, 5.951], [3.961, 5.355, 7.786], [3.424, 9.337, 5.529], [2.252, 0.192, 7.584], [2.692, 1.472, 5.357], [4.458, 0.77, 8.792], [8.807, 7.499, 6.676], [10.143, 7.243, 7.539], [4.354, 6.725, 5.602], [0.86, 8.325, 9.816], [9.054, 3.834, 10.054], [6.636, 2.866, 10.061], [9.003, 0.622, 8.259], [7.481, 0.161, 7.83], [2.477, 7.956, 11.968], [4.003, 4.976, 24.235], [5.153, 3.225, 24.66], [8.294, 8.268, 20.512], [2.826, 5.186, 20.422], [3.492, 7.498, 17.149], [0.062, 10.174, 19.136], [10.403, 3.235, 24.664], [1.541, 10.254, 20.959], [4.11, 10.093, 20.879], [2.073, 3.106, 20.752], [2.711, 3.233, 24.61], [2.555, 3.681, 17.32], [5.474, 4.977, 22.846], [9.473, 3.458, 20.515], [7.17, 5.339, 18.803], [5.473, 8.478, 22.843], [10.4, 10.234, 24.659], [5.551, 10.115, 19.444], [7.958, 10.232, 24.609], [8.0, 8.482, 22.652], [5.474, 1.48, 22.841], [7.589, 1.51, 16.202], [2.709, 10.23, 24.606], [9.274, 10.083, 20.706], [1.0, 4.929, 19.403], [2.753, 1.485, 22.651], [3.248, 9.107, 16.19], [2.751, 8.484, 22.647], [6.928, 3.14, 20.972], [5.15, 10.229, 24.656], [5.148, 6.727, 24.658], [7.98, 0.691, 13.747], [5.509, 6.588, 19.418], [1.339, 10.235, 23.133], [2.903, 1.218, 20.411], [8.002, 4.981, 22.654], [10.399, 6.731, 24.66], [6.858, 8.859, 14.197], [7.957, 6.735, 24.609], [1.597, 1.236, 18.815], [6.592, 3.229, 23.134], [8.167, 1.508, 20.568], [1.342, 3.235, 23.135], [4.346, 8.52, 18.891], [6.854, 6.65, 21.057], [8.003, 1.484, 22.653], [6.765, 10.384, 21.037], [7.96, 3.232, 24.611], [0.498, 6.893, 19.086], [4.001, 8.478, 24.232], [9.252, 8.482, 24.237], [8.075, 4.888, 20.538], [6.588, 6.729, 23.135], [9.255, 4.981, 24.238], [2.707, 6.734, 24.602], [4.006, 1.478, 24.235], [1.507, 6.9, 21.023], [0.472, 3.021, 19.132], [6.59, 10.23, 23.134], [0.223, 8.484, 22.847], [9.625, 1.525, 19.201], [4.356, 1.191, 18.883], [1.536, 8.751, 18.878], [6.818, 8.379, 19.172], [9.255, 1.484, 24.238], [2.908, 8.415, 20.471], [0.225, 1.488, 22.847], [2.752, 4.979, 22.649], [1.337, 6.733, 23.131], [9.381, 6.496, 20.434], [4.125, 6.836, 20.934], [0.223, 4.983, 22.845], [9.235, 2.864, 14.706], [9.568, 10.489, 17.285], [7.982, 9.608, 11.867], [2.916, 4.459, 12.778], [5.284, 6.605, 17.297], [3.005, 0.936, 16.481], [7.849, 7.093, 16.772], [5.444, 3.739, 17.297], [0.195, 6.177, 17.152], [10.447, 3.547, 17.231], [1.353, 4.756, 16.511], [6.799, 10.478, 14.939], [4.526, 4.744, 19.518], [10.498, 2.24, 11.566], [9.526, 8.346, 18.819], [2.651, 6.595, 18.796], [7.108, 9.694, 16.71], [5.184, 0.594, 14.762], [0.717, 10.154, 11.622], [1.064, 4.142, 14.857]]}, "structure_after_r2SCAN": {"cell_angstrom": [10.5, 10.5, 30.0], "elements": "O O O O O Si Si Si Si O Si Si O O O O O O O O Si Si O O Si Si O O O O Si O O Si Si O O Si O O Si Si Si Si O Si O O O O O O Si Si O O O Si O O O O O Si O O O O O Si O O Hf O Hf Hf Hf Hf O O O O O O O O O O O Hf O O O O O O O O O O O O O O Hf Hf Hf O O O O O Hf Hf Hf O O O O O Hf Hf Hf Hf Hf Hf O Hf O Hf Hf O O O O O Hf Hf O O Hf O O O Ba O Ba Ba O Ba Ba Ba O O W W O O O O O O O O", "tags": "01101001111001001110010101100011110000111111101110000111000000000011100122111121112121122122212112121221121221212121121212212222112211112122211211111111111111111111", "positions_angstrom": [[1.5, 6.109, 8.671], [1.852, 1.273, 9.789], [10.392, 7.657, 12.192], [9.453, 1.032, 5.344], [1.308, 4.354, 10.799], [4.208, 8.184, 6.349], [9.647, 2.476, 6.139], [9.463, 6.393, 11.668], [1.065, 8.529, 11.424], [3.94, 9.418, 10.656], [7.562, 4.094, 9.624], [3.072, 6.487, 8.538], [7.533, 4.379, 8.041], [9.746, 4.903, 12.241], [8.498, 3.562, 5.726], [2.8, 2.696, 7.663], [4.886, 3.291, 14.412], [7.442, 4.048, 14.834], [5.379, 7.402, 11.655], [9.347, 2.106, 7.702], [7.524, 4.675, 6.454], [10.379, 3.824, 11.07], [7.769, 8.031, 7.783], [2.663, 5.088, 15.557], [6.704, 9.218, 7.813], [0.248, 7.032, 9.01], [7.946, 6.849, 12.085], [3.265, 4.152, 5.579], [8.193, 6.123, 6.07], [9.105, 8.671, 5.543], [6.245, 3.818, 13.794], [7.182, -0.377, 18.477], [9.575, 0.539, 9.801], [5.817, 2.379, 11.25], [9.963, 10.041, 5.856], [0.976, 9.902, 5.336], [5.645, 8.907, 6.628], [2.952, 1.328, 8.528], [4.334, 2.866, 11.269], [5.919, 5.265, 12.971], [6.466, 6.158, 11.772], [3.909, 7.864, 11.117], [0.496, 0.949, 10.631], [8.501, -0.384, 17.318], [9.612, 6.473, 10.035], [2.338, 2.895, 6.107], [5.881, 0.683, 11.076], [3.65, 6.733, 10.012], [6.808, 5.337, 10.405], [3.351, 7.867, 7.702], [0.69, 3.065, 5.975], [9.98, 10.101, 7.478], [4.397, 5.188, 6.217], [5.062, 10.343, 9.971], [6.051, 9.227, 9.301], [6.748, 2.82, 12.528], [5.934, 4.643, 6.014], [2.359, 10.478, 5.951], [3.961, 5.355, 7.786], [3.424, 9.337, 5.529], [2.252, 0.192, 7.584], [2.692, 1.472, 5.357], [4.458, 0.77, 8.792], [8.807, 7.499, 6.676], [10.143, 7.243, 7.539], [4.354, 6.725, 5.602], [0.87, 8.317, 9.818], [9.097, 3.809, 10.047], [6.699, 2.769, 9.909], [9.003, 0.622, 8.259], [7.481, 0.161, 7.83], [2.494, 7.943, 11.981], [4.088, 3.727, 23.928], [5.238, 1.976, 24.352], [8.346, 7.092, 20.216], [2.907, 3.936, 20.087], [3.602, 6.388, 16.867], [0.19, 8.904, 18.766], [10.488, 1.986, 24.356], [1.63, 8.987, 20.654], [4.199, 8.88, 20.622], [2.104, 1.877, 20.471], [2.796, 1.983, 24.303], [2.861, 2.627, 16.936], [5.558, 3.727, 22.538], [9.498, 2.054, 20.215], [7.277, 4.118, 18.521], [5.557, 7.229, 22.536], [10.484, 8.984, 24.351], [5.592, 8.905, 19.149], [8.042, 8.983, 24.302], [8.084, 7.233, 22.344], [5.559, 0.23, 22.534], [8.039, 0.783, 16.248], [2.793, 8.98, 24.299], [9.37, 8.988, 20.293], [1.008, 3.656, 19.14], [2.837, 0.235, 22.344], [3.535, 8.045, 15.943], [2.835, 7.234, 22.339], [6.979, 1.915, 20.668], [5.235, 8.979, 24.349], [5.232, 5.477, 24.351], [7.958, 0.408, 13.722], [5.592, 5.334, 19.117], [1.423, 8.985, 22.826], [2.959, -0.002, 20.156], [8.086, 3.731, 22.347], [10.484, 5.482, 24.352], [6.594, 8.714, 13.847], [8.041, 5.486, 24.302], [1.539, 0.048, 18.602], [6.676, 1.979, 22.827], [8.154, 0.285, 20.224], [1.426, 1.986, 22.828], [4.393, 7.279, 18.641], [6.938, 5.422, 20.744], [8.088, 0.235, 22.346], [6.857, 9.072, 20.738], [8.045, 1.983, 24.303], [0.572, 5.634, 18.8], [4.085, 7.228, 23.925], [9.336, 7.232, 23.93], [8.167, 3.662, 20.245], [6.672, 5.479, 22.827], [9.339, 3.732, 23.931], [2.791, 5.484, 24.295], [4.091, 0.229, 23.927], [1.601, 5.662, 20.686], [0.463, 1.802, 18.827], [6.674, 8.98, 22.826], [0.307, 7.234, 22.54], [9.347, 0.364, 18.408], [4.317, -0.052, 18.621], [1.648, 7.492, 18.555], [6.897, 7.171, 18.846], [9.339, 0.234, 23.931], [2.995, 7.214, 20.221], [0.309, 0.238, 22.54], [2.836, 3.729, 22.342], [1.421, 5.483, 22.823], [9.445, 5.258, 20.153], [4.171, 5.584, 20.589], [0.307, 3.733, 22.538], [9.304, 2.372, 14.636], [9.833, 9.142, 16.929], [7.912, 9.536, 11.758], [3.004, 4.335, 12.884], [5.362, 5.458, 17.025], [2.899, -0.19, 16.254], [7.947, 6.213, 16.52], [5.606, 2.576, 16.962], [0.267, 4.965, 16.86], [10.763, 2.348, 16.906], [1.613, 3.714, 16.257], [6.9, 10.036, 14.966], [4.618, 3.508, 19.213], [10.505, 2.207, 11.559], [9.617, 7.103, 18.576], [2.658, 5.213, 18.329], [7.461, 8.955, 16.356], [5.354, 0.32, 15.301], [0.748, 10.131, 11.618], [1.284, 3.122, 14.598]]}, "run_times": ["melt and quench of 2 cells with the learned potential PET-MAD, 64 runs (164 atoms): 1,806 to 5,911 s each on 4 vCPUs (AMD EPYC, Intel Xeon).", "r²SCAN relaxation, 127 runs (164 atoms): 127 to 850 s each on 16 vCPUs (AMD EPYC, Intel Xeon).", "HSE06 single point, 4 runs (164 atoms): 457 to 719 s each on 16 vCPUs (AMD EPYC)."]}